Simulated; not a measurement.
{"formula": "RbNaAgAs", "space_group": "P2_1/m", "property": "orbital make-up of the electronic states", "method": {"name": "r²SCAN+rVV10, with Löwdin's projections of the states", "program": "our DFT code", "known_error": "In our tests on 61 crystals, our DFT code and VASP agreed within 0.05 eV on a centre and 1 point on a share nine times in ten, but another choice of orbitals often changes a share by 10 to 60% of itself, and typically moves a centre by 0.1 eV, or by 0.3 for an early metal's d and 0.7 for a metal's p."}, "notes": ["Our DFT code projects the states on free atoms' orbitals, made orthogonal by Löwdin's method, and our own script averages over energy, so counts and shares are approximate.", "A shell's centre is the mean energy of the middle 80% of its filled states, over all its element's atoms, and its marks are the means around their 10% and 90% points. Its count includes its share of the bonds, so a formally empty shell has one too.", "Energies are from the valence-band top, and states are counted down to −12 eV, or −17 for Rb 4p, As 4s and As 4p. A shell may have gaps between its marks, so its centre is a mean and needn't be a level. Weight in a distant band can pull a mark far out, and the centre too.", "The shares of the highest filled and the lowest empty state are means over any states that are degenerate with them. Those within 0.3 eV can differ, since a flatter band nearby can outweigh that state.", "These states are calculated without spin–orbit coupling, which would split Rb 4p."], "caution": "Some of these results are doubtful; see the notes after them.", "structure": {"cell": {"a": 5.873, "b": 5.689, "c": 6.765, "beta": 104.33}, "sites": [["Rb", "2e", 0.4402, 0.25, 0.8142], ["Na", "2e", 0.8167, 0.25, 0.5065], ["Ag", "2a", 0, 0, 0], ["As", "2e", 0.2224, 0.25, 0.2966]], "relaxed_in": "r²SCAN+rVV10", "starting_structure": "a calculated one from the Open Quantum Materials Database"}, "values": {"filled_shells": {"Rb 4p": {"electrons_per_atom": 6.0, "centre_eV": -11.94, "lower_mark_eV": -12.2, "upper_mark_eV": -11.7}, "Ag 4d": {"electrons_per_atom": 9.8, "centre_eV": -4.24, "lower_mark_eV": -4.9, "upper_mark_eV": -3.4}, "As 4s": {"electrons_per_atom": 1.8, "centre_eV": -9.73, "lower_mark_eV": -10.1, "upper_mark_eV": -6.8}, "As 4p": {"electrons_per_atom": 4.5, "centre_eV": -1.22, "lower_mark_eV": -3.7, "upper_mark_eV": -0.3}}, "shares_within_0.3_eV_of_the_valence_band_top_percent": {"As 4p": 79, "Ag 4d": 9, "the rest": 11}, "shares_within_0.3_eV_of_the_conduction_band_bottom_percent": {"As 4p": 7, "As 4s": 1, "Ag 4d": 1, "the rest": 91}, "shares_of_the_highest_filled_state_percent": {"As 4p": 60, "Ag 4d": 23, "the rest": 17}, "shares_of_the_lowest_empty_state_percent": {"As 4p": 2, "the rest": 98}}, "ground_state": {"method": "r²SCAN+rVV10", "program": "our DFT code", "energy_above_hull_meV_per_atom": 26, "magnetic_order": "none"}, "notes_on_the_results": {"notes": ["The highest energy at which Rb 4p holds most of the states is −11.68 eV, and the next band begins 1.40 eV above that.", "The rest of the states lies in shells that aren't named, such as most elements' outer s, or in no orbital, as between the atoms. At the conduction-band bottom it is so large that the named shells are a poor description. Most metals' empty p shells aren't projected on, so their neighbours' counts and shares take in part of that weight.", "The remaining notes are on the crystal's structure and ground state.", "At its size, the gap in r²SCAN+rVV10 is typically 20 to 40% too narrow, by our tests, and can be under half the real one."]}, "run_times": {"this_property": ["Our DFT code, r²SCAN+rVV10 single point with density of states (8 atoms, 100 k-points, 900-point k-mesh for the density of states): 32 s on 16 vCPUs (Intel Xeon)."]}}